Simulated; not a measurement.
{"formula": "NdOF", "space_group": "Pnma", "property": "electronic permittivity and Born charges", "method": {"name": "HSE06 perturbation theory, with the ions held, on the structure from r²SCAN", "program": "our DFT code", "known_error": "In our tests of HSE06 on 19 crystals without moments, the electronic permittivity was typically 2% from the measured one, and at worst 35% too low, but no tested crystal had 4f in the core."}, "notes": ["The indices and the reflectance, at normal incidence, hold well below the gap and above the vibrations, and the polarisability is by Clausius and Mossotti's relation. A single permittivity is a mean over directions, and the single index and the reflectance follow from the mean electronic permittivity. The principal indices are listed lowest first, and the birefringence is their spread.", "Tensors have x along a and y in the plane of a and b, and a Born tensor is that of the atom at its site's listed position, with a row for each direction of the field.", "The structure's stability wasn't tested in HSE06.", "The remaining notes are on the crystal's structure and ground state.", "Nd is calculated as trivalent, with its 4f electrons held in the core, so their moment and levels are left out. Its PAW file is pslibrary's, regenerated with an added f projector that was set by agreement with VASP.", "The gap in r²SCAN is usually too narrow, but the 4f levels that are left out, above all Pr's and Tb's, can really lie inside a wide gap, and make the real one narrower still."], "values": {"electronic_permittivity": 3.41, "refractive_index": 1.85, "principal_refractive_indices": [1.841, 1.849, 1.853], "birefringence": 0.012, "reflectance_below_the_gap": 0.089, "electronic_polarisability_Å3_per_formula_unit": 4.44, "electronic_permittivity_tensor": [[3.39, 0, 0], [0, 3.42, 0], [0, 0, 3.43]], "born_charges_e": [{"site": "Nd", "mean": 3.82, "tensor": [[3.78, 0, 0.36], [0, 3.83, 0], [0.34, 0, 3.85]]}, {"site": "O", "mean": -2.39, "tensor": [[-2.27, 0, -0.23], [0, -2.42, 0], [-0.09, 0, -2.47]]}, {"site": "F", "mean": -1.43, "tensor": [[-1.51, 0, 0.14], [0, -1.4, 0], [0.04, 0, -1.38]]}]}, "measured": ["Measured on NdOF (phase not stated): refractive index 1.82 (at 589 nm)."], "structure": {"cell": {"a": 6.26, "b": 3.821, "c": 6.973}, "sites": [["Nd", "4c", 0.2237, 0.25, 0.1005], ["O", "4c", 0.3498, 0.25, 0.4196], ["F", "4c", 0.4783, 0.25, 0.8363]], "relaxed_in": "r²SCAN", "starting_structure": "a calculated one from the Open Quantum Materials Database"}, "ground_state": {"method": "r²SCAN", "program": "our DFT code", "energy_above_hull_meV_per_atom": 31, "magnetic_order_without_4f_moments": "none"}, "notes_on_the_results": {"notes": ["The remaining notes are on the crystal's structure and ground state.", "The crystal lies 31 meV per atom above another structure of this formula, a measured one (COD 1531113) in space group R-3m."]}, "run_times": {"this_property": ["Our DFT code, HSE06 single point (12 atoms, 16 k-points): 25 s on 16 vCPUs (Intel Xeon).", "Our DFT code, HSE06 DFPT permittivity and Born charges with their ground state (12 atoms, 16 k-points): 2.9 min on 16 vCPUs (Intel Xeon).", "Together these used 54 vCPU-minutes."]}}